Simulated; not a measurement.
{"formula": "SrSi2B2O8", "space_group": "Pnma", "property": "Seebeck coefficient against doping and temperature", "of": {"carriers": "electrons"}, "method": {"name": "Boltzmann equation at a constant relaxation time, on r²SCAN's bands with spin–orbit coupling", "program": "The DFT code and BoltzTraP2 26.3.1", "known_error": "In our only tests with gaps over 1 eV in r²SCAN, on three oxides and TiCoSb, whose gaps reach 2.2 eV, it fell short of all 14 measured coefficients, typically by a third. Our checks add no k-points between the lines that a note describes, so a value can occasionally be off by several times what they show, above all where many bands cross near an edge, as in a supercell."}, "notes": ["Each mass is that of one parabolic band with as many electrons and the same conductivity or Seebeck coefficient.", "The values without an axis are for grains of all orientations side by side.", "While one sign of carrier conducts, the coefficient depends on how the relaxation time changes with energy, and not on its length. The second set of values has scattering in proportion to the density of states, which in doped crystals missed measurements by more, nearly always falling short, and sometimes had the wrong sign.", "The highest power factor is sought among the dopings of 10¹⁷ to 10²¹ per cm³ that give the coefficient the carriers' own sign, and leave the Fermi level within 0.5 eV of the gap.", "Doping only moves the Fermi level in the static crystal's bands, which is crude at 10²¹ per cm³. Phonon drag and polarons are left out, and whether the crystal can be so doped or so heated isn't calculated.", "The remaining notes are on the crystal's structure and ground state.", "The gap in r²SCAN is typically 20 to 30% too narrow, by our tests."], "values": {"net_doping_per_cm3": [1e+18, 1e+19, 1e+20, 1e+21], "seebeck_coefficient_microvolt_per_K": {"300 K": [-410, -219, -71, null], "600 K": [-500, -304, -129, null], "900 K": [-554, -357, -172, null]}, "seebeck_coefficient_with_scattering_by_density_of_states_microvolt_per_K": {"300 K": [-365, -178, -47, null], "600 K": [-453, -258, -91, null], "900 K": [-504, -308, -127, null]}, "seebeck_coefficient_by_axis_microvolt_per_K": {"a": {"300 K": [null, null, -72, null], "600 K": [-500, -305, -128, null], "900 K": [-554, -357, -172, null]}, "b": {"300 K": [-410, -219, -71, null], "600 K": [-500, -304, -128, null], "900 K": [-552, -355, -170, null]}, "c": {"300 K": [null, null, -72, null], "600 K": [-500, -305, -129, null], "900 K": [-554, -358, -173, null]}}, "conductivity_over_relaxation_time_1e18_per_ohm_m_s": {"300 K": [null, 0.53, 5.1, null], "600 K": [0.051, 0.51, 5.0, null], "900 K": [0.05, 0.5, 4.9, null]}, "conductivity_over_relaxation_time_by_axis_1e18_per_ohm_m_s": {"a": {"300 K": [null, null, 5.3, null], "600 K": [0.053, 0.53, 5.2, null], "900 K": [0.052, 0.52, 5.0, null]}, "b": {"300 K": [0.051, 0.51, 4.9, null], "600 K": [0.05, 0.5, 4.8, null], "900 K": [0.048, 0.48, 4.7, null]}, "c": {"300 K": [null, null, 5.1, null], "600 K": [0.051, 0.51, 5.0, null], "900 K": [0.05, 0.5, 4.9, null]}}, "fermi_level_above_the_conduction_band_bottom_eV": {"300 K": [-0.06, 0.01, 0.14, null], "600 K": [-0.17, -0.05, 0.13, null], "900 K": [-0.3, -0.12, 0.1, null]}, "conductivity_mass_in_electron_masses": {"300 K": [null, 0.53, 0.55, null], "600 K": [0.55, 0.55, 0.57, null], "900 K": [0.56, 0.57, 0.58, null]}, "seebeck_mass_in_electron_masses": {"300 K": [0.52, 0.52, 0.53, null], "600 K": [0.53, 0.53, 0.53, null], "900 K": [0.53, 0.53, 0.54, null]}, "highest_power_factor_over_relaxation_time_1e10_W_per_m_K2_s": {"300 K": null, "600 K": 8.2, "900 K": 15}, "doping_at_that_power_factor_per_cm3": {"300 K": null, "600 K": 9e+19, "900 K": 2e+20}, "seebeck_coefficient_at_that_power_factor_microvolt_per_K": {"300 K": null, "600 K": -136, "900 K": -135}, "gap_of_these_bands_eV": 6.27}, "structure": {"cell": {"a": 8.154, "b": 7.93, "c": 8.94}, "sites": [["Sr", "4c", 0.1127, 0.25, 0.0786], ["Si", "8d", 0.0611, 0.059, 0.6914], ["B", "8d", 0.235, 0.0819, 0.4158], ["O", "4c", 0.3048, 0.25, 0.4124], ["O", "4c", 0.4924, 0.25, 0.8268], ["O", "8d", 0.0895, 0.0726, 0.3213], ["O", "8d", 0.1344, 0.0359, 0.8594], ["O", "8d", 0.2007, 0.0176, 0.568]], "relaxed_in": "r²SCAN", "starting_structure": "a measured one from the Crystallography Open Database"}, "ground_state": {"method": "r²SCAN", "program": "dft", "energy_above_hull_meV_per_atom": 0, "magnetic_order": "none"}, "notes_on_the_results": {"notes": ["The bands have a gap of 6.27 eV, against a gap of 6.27 eV without spin–orbit coupling.", "Within 0.3 eV of their bottom, the conduction bands have minima at Γ (one valley).", "The sums count the calculated bands' states within 1.2 eV of the band edges, with BoltzTraP2's limit on the Fermi function's argument (fd._FD_XMAX) set to 60. For the second set, our script finds the mean squared velocity at each energy in bins of 0.005 meV, on up to eight randomly shifted k-meshes.", "BoltzTraP2 interpolated the bands from 247 k-points that symmetry leaves distinct, and misses further points near the edges by about 1 meV. The crystal's lattice planes lie up to 8.9 Å apart, so each k-point near a band edge was put on a line of 12 across the zone, at right angles to those planes. As a check, the sums were repeated with lines of half as many, and with a Fourier series that is smoother from one line to the next, each time with other random shifts. That changes the given tables of Seebeck coefficients and conductivities by 5% or less, with a coefficient's size taken as at least 86 μV/K and at most 500. Any that it changes by over 5%, or doesn't give, is null, as is an axis's coefficient wherever its conductivity is. So is any mass or power factor that rests on one, or itself changes by over 10%, or whose best doping isn't settled.", "A Seebeck coefficient is also null where the Fermi level would lie over 0.5 eV beyond the gap, which wasn't calculated."]}, "run_times": {"this_property": ["r²SCAN+SOC single point with band energies, 3 runs (52 atoms, 3×3×3 k-mesh): from 78 s (bands at 20 k-points) to 2.9 min (bands at 73 k-points) on 16 vCPUs (Intel Xeon), summing to 6.1 min.", "r²SCAN+SOC single point with band energies, 2 runs (52 atoms, 3×3×3 k-mesh): 5.8 min (bands at 81 k-points) and 6.6 min (bands at 82 k-points) on 16 vCPUs (Intel Xeon).", "BoltzTraP2, band interpolation and Boltzmann transport, 3 runs (52 atoms, 24 bands): from 13 s to 26 s (both of those: 247 irreducible k-points) on 4 vCPUs (AMD EPYC), summing to 54 s.", "BoltzTraP2, band interpolation and search for valleys (52 atoms, 24 bands, 90 irreducible k-points): 2 s on 4 vCPUs (AMD EPYC).", "Together these used 5.0 vCPU-hours."]}}